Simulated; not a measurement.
{"formula": "La2Y3Ag3", "space_group": "Immm", "property": "relaxed structure and formation energy", "method": {"name": "r²SCAN", "program": "dft", "known_error": "On alloys and other crystals with few anions or none in our tests, it missed measured formation enthalpies by 0.05 eV per atom and volumes by 1.5% on average. Its competing phases and elements may have used any of our builds. Put on one zero, their energies agreed within 0.13 meV per atom in nine of ten, but about one magnetic run in fifty ended in another state."}, "notes": ["A learned potential took the relaxation's first steps, and DFT finished it. No distortion of lower symmetry was looked for, except any that an order of spins or orbitals brings, so the crystal may be unstable against one.", "The hull is built from a list of measured and predicted phases of these elements, in the same method. Most of those were relaxed by a learned potential and then loosely by DFT, which in a few left the potential's cell as it was.", "In our tests the cohesive energies of 22 transition metals missed by 0.4 eV per atom on average, and a compound carries its elements' errors in proportion.", "The states at the Fermi level are averaged over about 0.1 eV.", "A label such as Y1 counts that element's sites, in the structure's order.", "The formation energy is relative to double hcp La, hcp Y (ferromagnetic in r²SCAN, unlike the real metal; the moments lower that metal by about 40 meV per Y atom) and fcc Ag.", "Our list of phases has no other structure of this formula, so none was compared."], "structure": {"cell": {"a": 3.692, "b": 5.193, "c": 22.642}, "sites": [["La", "4i", 0, 0, 0.2255], ["Y", "2a", 0, 0, 0], ["Y", "4j", 0.5, 0, 0.3857], ["Ag", "2c", 0.5, 0.5, 0], ["Ag", "4j", 0.5, 0, 0.1067]], "relaxed_in": "r²SCAN", "before_relaxation": {"source": "a calculated one from the Alexandria database", "space_group": "Immm", "cell": {"a": 3.691, "b": 5.269, "c": 22.552}, "sites": [["La", "4i", 0, 0, 0.2275], ["Y", "2a", 0, 0, 0], ["Y", "4j", 0.5, 0, 0.3845], ["Ag", "2c", 0.5, 0.5, 0], ["Ag", "4j", 0.5, 0, 0.1087]]}}, "values": {"formation_energy_eV_per_atom": -0.19, "energy_above_hull_meV_per_atom": 53, "cohesive_energy_eV_per_atom": 3.79, "band_gap_eV": 0.0, "states_at_fermi_level_per_eV_per_atom": 1.17, "unenhanced_sommerfeld_coefficient_mJ_per_K2_per_mol_of_atoms": 2.77, "density_g_per_cm3": 6.64, "volume_Å3_per_atom": 27.13, "magnetic_order": "none", "dimensions_of_bonding": 3, "is_polar": false, "nearest_neighbours_Å": {"Y–Ag": 3.04, "La–Ag": 3.26}, "neighbours": {"La": "2 Ag at 3.26 Å, 6 La (4 at 3.37 and 2 at 3.69 Å) and 4 Y (2 at 3.62 and 2 at 4.07 Å)", "Y1": "8 Ag (4 at 3.04 and 4 at 3.19 Å) and 6 Y (4 at 3.67 and 2 at 3.69 Å)", "Y2": "6 Ag (2 at 3.18 and 4 at 3.19 Å), 4 La (2 at 3.62 and 2 at 4.07 Å) and 4 Y (2 at 3.67 and 2 at 3.69 Å)", "Ag1": "8 Y (4 at 3.18 and 4 at 3.19 Å) and 6 Ag (4 at 3.55 and 2 at 3.69 Å)", "Ag2": "6 Y (2 at 3.04 and 4 at 3.19 Å), 2 La at 3.26 Å and 4 Ag (2 at 3.55 and 2 at 3.69 Å)"}, "lowest_mixture_of_other_formulas": [{"formula": "YAg", "space_group": "Pm-3m", "share_of_atoms": 0.75, "formation_energy_eV_per_atom": -0.323, "structure_is_from": "the Materials Project"}, {"formula": "La", "share_of_atoms": 0.25}], "energy_above_that_mixture_meV_per_atom": 53}, "notes_on_the_results": {"notes": ["No lower state came from starting with parallel or opposed spins."]}, "run_times": {"relaxation_and_ground_state": ["The learned potential PET-MAD, first guess at the structure, which DFT may not use (8 atoms): 14 s on 4 vCPUs (Intel Xeon).", "r²SCAN single point, 15 runs (8 atoms): from 10 s (160 k-points, light settings) to 32 s (160 k-points, spin-polarised, light settings) on 4 vCPUs (AMD EPYC), summing to 4.9 min.", "r²SCAN single point, 5 runs (16 atoms, spin-polarised, light settings): from 10 s (80 k-points) to 28 s (120 k-points) on 16 vCPUs (AMD EPYC), summing to 1.8 min.", "r²SCAN relaxation (8 atoms, 240 k-points, 7 steps): 16 s on 16 vCPUs (AMD EPYC).", "r²SCAN single point with band energies (8 atoms, 288 k-points, bands at 229 k-points): 13 s on 16 vCPUs (AMD EPYC).", "Together these used 57 vCPU-minutes."]}}